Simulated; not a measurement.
{"title": "Selective deposition: binding and first reactions of Ru(dmbd)(CO)₃ [tricarbonyl(2,3-dimethylbutadiene)ruthenium] on bare NiSi(010), in the setting Pnma, whose b is the shortest axis", "notation": "A star marks what is bound to the surface. dmbd is 2,3-dimethylbutadiene and CO is carbonyl.", "series": [{"series": "Selective deposition: Ru(dmbd)(CO)₃ [tricarbonyl(2,3-dimethylbutadiene)ruthenium] on each surface", "what_changes": "the surface"}, {"series": "Selective deposition: each precursor on bare NiSi(010), in the setting Pnma, whose b is the shortest axis", "what_changes": "the precursor"}], "method": {"slab": "The slab was cut from the bulk crystal, with 5 atomic layers. The lowest 2 are held at the bulk's places. For this record DFT relaxed all but the 32 held atoms of the slab's 80 (Ni₄₀Si₄₀), in a periodic cell of 10.18 by 11.09 Å at 90° (1.13 nm²) that is 27.5 Å high.", "dft": "Plane-wave PAW DFT, with a cutoff of 540 eV (around which the plane waves fade out), a 3×3 mesh of k-points shifted from Γ by 0.5 and 0.5 of a step, Gaussian smearing of 0.2 eV and a dipole correction. Each gas is one molecule in a box, at the same cutoff. Structures were converged on r²SCAN+rVV10's own forces, to 0.03 eV/Å unless a doubt says otherwise, by our optimiser, in which a learned potential only chooses the next point. Each energy is then a single point with a search for lower electronic states, magnetic ones included. The values in optB88-vdW, rev-vdW-DF2 and RPBE are such single points on r²SCAN+rVV10's structures, and not those methods' own minima or saddles. RPBE has no dispersion term, so can put a state that dispersion binds, as it does a large adsorbed molecule, far too high.", "search_for_poses": "Poses of the whole molecule were proposed by the learned potential PET-MAD-S 1.6.0 and another learned potential, from 240 starts and by brief heating. DFT relaxed 7 of the lowest. The bound state is the lowest that stayed whole, of those and of the reactions' own starts, and a lower one may exist.", "search_for_reactions": "The sorts of reaction were chosen by rule, from the molecule's groups and the face's sites. Each was searched with the potential PET-MAD (PET-MAD-S 1.6, learned from r²SCAN without spin), with D3(BJ) added, from many docked starts at a few sites of each kind and from the lowest poses, by climbing from half-made bonds and by driving them. DFT followed the likeliest paths of the likeliest sorts, going by their tops and by how firmly their products are held. A product is its own path's, and a lower one may lie at another site. A saddle has a negative curvature in DFT, and was followed down on both sides. No barrier was searched for between the gas, the bound state and a path's own start. A lower path, or another reaction altogether, may exist.", "warnings": "The optimiser's points go through the program's interface for dynamics, which can warn of a trajectory's energy whenever the search jumps to an unrelated structure. A real change of electronic state at a given structure shows against its single point, and is then listed as a doubt.", "states": "All of these are r²SCAN+rVV10's, unless a key names another method. An atom's number is its place in the cell, and a bonded neighbour is any atom within about 1.3 times the sum of the covalent radii, which at a saddle can be a mere contact. Energies count from the surface before the step, with any arriving gas far away. An imaginary wavenumber is from DFT's curvature along a direction that the optimiser's model gave, so its size is a lower limit. Where a molecule has no bound empty level, its LUMO is a state of its box. The dipole is the whole cell's, and is positive where its positive end is on top. Lists of vibrations hold the other atoms still, and so can give a smaller imaginary one. Positions are those of the molecule and the atoms that hold it, with the vacuum along +z."}, "known_errors": ["This method's transition states missed our check against measurements: r²SCAN+rVV10 put 18 of 19, mostly of small molecules on silicon and metals, lower against the gas than experiments do, and was off by 0.38 eV on average (76% of their mean size, or 3.7 decades in a rate at 250 °C), and rev-vdW-DF2 by 0.30 eV (59%). A second check judged r²SCAN+rVV10's mean errors by pass marks that we fixed beforehand. Its measurements are mostly of small molecules, and its desorptions mostly of weakly bound ones, near 200 K. The 55 free-energy barriers to desorption from metals were 22% off, mostly too high, which passes, but is no better than guessing one value for all (rev-vdW-DF2 was 30% off, mostly too low, and misses). Without Au and Ag r²SCAN+rVV10's error is 32%, which would miss. The 31 on bare oxides and graphite were 18% off, which passes (rev-vdW-DF2 was 29% off, and misses). The 20 prefactors of desorption were 1.5 decades off, mostly too high, which only just passes, but is no better than guessing one value for all. The 16 free-energy barriers to a first reaction on metals were 26% off, mostly too low, which misses (rev-vdW-DF2 was 26% off, mostly too low, and misses). The 14 free-energy barriers to a layer's decomposition on metals were 51% off, mostly too high, which misses, and is no better than guessing one value for all (rev-vdW-DF2 was 50% off, and misses). The worst was four times too high, in a perfect layer that left its fragments no free site, and 3 more layers gave no value. The 10 chances that a precursor reacts at a collision were 4.2 decades off, too high in 8, which misses, and is no better than guessing one value for all (rev-vdW-DF2 was 4.0 decades off, too high in 8, and misses). About half of those references are our estimates from the dose that saturates a face, whereas the calculation is for its best site. The 12 chances that H₂ or CH₄ reacts at a collision with a metal were 1.6 decades off, too high in 12, which passes (rev-vdW-DF2 was 1.0 decades off, too high in 10, and passes). The 43 full layers' densities were 27% off, which misses. On metals the outcome was right for 42 of 43 molecules that react on heating, and 18 of 27 that leave whole, which misses. Another 5 of its slowest cases hadn't ended. No rate was checked for a precursor of Mo, Ru or Hf, on a native oxide, or for any precursor on a layer.", "In r²SCAN+rVV10, 39 bound states moved by 0.02 eV on average (1% of the binding), and by 0.2 eV at most. The tops of 34 fastest reactions moved by 0.11 eV (11% of the barrier): four were lower by 0.1 to 0.5 eV, and three were higher, the worst by 0.8 and 1.2 eV. Once a slower reaction's top fell by 0.5 eV, which made it the fastest. Both searches share their potentials and their rules for sites, so they can miss the same path.", "Outside the rates, energies are electronic ones, extrapolated to no smearing, with no zero-point, thermal or entropy terms and no spin–orbit coupling. They hold for this slab and coverage, and the slab's size wasn't varied for this case.", "The face is one ideal slab, without steps, defects or impurities other than any that its description names, and it carries one such molecule in each cell.", "These are calculated steps on ideal slabs, and no forecast of whether or where a film grows, even where the methods agree. A rule that we built on such steps called 22 of 50 published cases of selective deposition rightly (44%), where always saying “no selectivity” gets 25.", "The NiSi(010) slab isn't in its lowest form. The values here count from the slab as it was prepared, unless they say otherwise. We didn't test whether a state has taken a lower form."], "doubts": ["Some of these results are doubtful; see the notes after them."], "binding": {"value": {"quantity": "adsorption energy, which is negative where it binds. With its sign turned it's the barrier to desorption, if none lies in the way of adsorption", "eV": {"r²SCAN+rVV10": -2.17, "optB88-vdW": -1.84, "rev-vdW-DF2": -1.77, "RPBE": 0.8}, "agreement": "The slab's 3 methods with dispersion agree on the sign, and span 0.40 eV, or 18% of r²SCAN+rVV10's value. RPBE, without dispersion, has the opposite sign to r²SCAN+rVV10."}, "relaxed_poses_above_the_lowest_in_r²SCAN+rVV10_eV": "0.00, 0.36, 0.52, 0.56, 0.91 (it reacted), 0.93, 0.94 (it reacted). These are the relaxations' own energies, before any search for a lower magnetic state.", "held_by": "1 bond between its C and the face's Si, 2 bonds between its O and the face's Si, 2 bonds between its C and the face's Ni and 1 bond between its Ru and the face's Si", "shortest_distances_Å": {"its C to the face's Si": 1.81, "its O to the face's Si": 1.74, "its C to the face's Ni": 1.83}, "its_most_stretched_bond": "C–O, by 18%", "states": {"the surface alone": {"bonded_neighbours_Å": {"Si74": "Ni54 2.30, Ni72 2.33, Ni66 2.33, Ni50 2.58, Ni65 2.62, Si62 2.70, Si80 2.74, Si78 2.74", "Si78": "Ni52 2.30, Ni65 2.33, Ni69 2.33, Ni54 2.58, Ni70 2.61, Si59 2.71, Si74 2.74, Si76 2.75"}, "bader_charges_e": {"Si74": 0.3, "Si78": 0.3}, "work_function_eV": 4.78, "dipole_e_Å": 0.1}, "the free molecule": {"bonded_neighbours_Å": {"Ru81": "C100 1.91, C98 1.91, C102 1.91, C87 2.20, C82 2.20, C85 2.21, C83 2.21", "C100": "O101 1.15, Ru81 1.91", "O101": "C100 1.15"}, "bader_charges_e": {"Ru81": 0.87, "C100": 0.99, "O101": -1.19}, "homo_lumo_gap_eV": {"r²SCAN+rVV10": 4.22}}, "the bound molecule": {"bonded_neighbours_Å": {"Si74": "O101 1.74, Ni72 2.28, Ni66 2.29, Ni50 2.34, Ni54 2.42, Si62 2.57", "Si78": "C100 1.81, Ni52 2.24, Ni69 2.30, Ni65 2.38, Ni54 2.42, Si59 2.49, Ru81 2.94", "Ru81": "C102 1.88, C98 2.01, C100 2.10, C87 2.20, C82 2.24, C85 2.25, C83 2.26, Si78 2.94", "C100": "O101 1.35, Si78 1.81, Ni65 2.04, Ru81 2.10", "O101": "C100 1.35, Si74 1.74"}, "bader_charges_e": {"Si74": 1.02, "Si78": 1.08, "Ru81": 0.79, "C100": -0.45, "O101": -1.39, "sum over the atoms from the gas": -2.26}, "work_function_eV": 3.99, "dipole_e_Å": 0.61}}, "vibrations": {"method": "r²SCAN+rVV10, harmonic, with imaginary wavenumbers written as negative", "moving_atoms": "C9H10O3RuSi3", "zero_point_energy_less_the_reactants_eV": 0.02, "wavenumbers_per_cm": [3202, 3198, 3118, 3113, 3110, 3105, 3076, 3071, 3009, 3003, 2032, 1514, 1501, 1490, 1478, 1460, 1455, 1418, 1398, 1391, 1357, 1318, 1286, 1205, 1112, 1038, 1028, 1017, 1001, 1000, 979, 929, 920, 843, 799, 761, 727, 676, 623, 605, 522, 517, 505, 502, 490, 483, 463, 448, 443, 431, 414, 389, 369, 344, 337, 329, 323, 312, 307, 302, 295, 264, 243, 213, 208, 193, 186, 173, 156, 146, 140, 122, 102, 96, 75, 56, 51, 25]}, "positions_Å": "Ni50 0.06 7.23 11.13; Ni52 5.14 7.26 11.05; Ni54 2.58 6.56 10.98; Si59 6.01 5.06 11.04; Si62 3.43 8.71 11.07; Ni65 2.45 4.35 12.72; Ni66 2.42 10.07 12.48; Ni69 5.03 3.73 12.71; Ni72 -0.07 9.46 12.54; Si74 1.62 7.94 12.72; Si77 4.13 0.44 12.66; Si78 4.26 5.90 12.60; Ru81 3.64 4.39 15.05; C82 4.86 3.58 16.74; C83 5.43 4.83 16.37; C84 6.85 4.92 15.92; C85 4.55 5.96 16.37; C86 5.00 7.34 15.98; C87 3.20 5.71 16.76; H88 5.46 2.69 16.57; H89 4.17 3.50 17.57; H90 7.22 3.95 15.59; H91 7.01 5.64 15.12; H92 7.47 5.24 16.77; H93 5.79 7.33 15.24; H94 5.37 7.87 16.86; H95 4.16 7.91 15.58; H96 2.48 6.51 16.59; H97 2.98 5.08 17.61; C98 4.20 2.76 14.02; O99 4.03 1.50 14.13; C100 2.95 5.97 13.85; O101 2.08 6.98 14.09; C102 2.05 3.54 15.59; O103 1.12 3.05 16.06"}, "reactions": [{"sort": "scission of its Ru–CO bond", "equation": "Ru(dmbd)(CO)₃ → Ru(dmbd)(CO)₂* + CO*", "reacting_bonds": {"where_the_path's_search_began": "with the molecule's Ru brought to a Si atom bonded to four Ni and one Si, and its C to a Ni atom bonded to three Ni and four Si", "bonds_to_break": ["Ru81–C98"], "pairs_that_the_search_drew_together": ["Ru81–Si73", "C98–Ni69"]}, "outcome": "One saddle was found on the path.", "values": [{"quantity": "barrier, from the bound molecule to the highest saddle", "eV": {"r²SCAN+rVV10": 0.5, "optB88-vdW": 0.44, "rev-vdW-DF2": 0.4, "RPBE": -0.22}, "agreement": "The slab's 3 methods with dispersion span 0.10 eV, or 20% of r²SCAN+rVV10's value. RPBE, without dispersion, has the opposite sign to r²SCAN+rVV10."}, {"quantity": "energy of the highest saddle, from the reactants apart", "eV": {"r²SCAN+rVV10": -1.67, "optB88-vdW": -1.39, "rev-vdW-DF2": -1.37, "RPBE": 0.58}, "agreement": "The slab's 3 methods with dispersion agree on the sign, and span 0.30 eV, or 18% of r²SCAN+rVV10's value. RPBE, without dispersion, has the opposite sign to r²SCAN+rVV10."}, {"quantity": "reaction energy with all the products on the surface, from the reactants apart", "eV": {"r²SCAN+rVV10": -2.39, "optB88-vdW": -2.02, "rev-vdW-DF2": -1.99, "RPBE": -0.2}, "agreement": "The slab's 3 methods with dispersion agree on the sign, and span 0.40 eV, or 17% of r²SCAN+rVV10's value. RPBE, without dispersion, has the same sign as r²SCAN+rVV10."}], "notes": ["In the potential, 4 of the 16 paths that were found reached the product with no saddle."], "states": [{"state": "the path's start", "is": "a minimum", "energy_eV": -1.98, "lengths_Å": {"Ru81–C98": 2.17, "Ru81–Si73": 2.66, "C98–Ni69": 3.27}, "bonded_neighbours_Å": {"Ni69": "Si59 2.19, Si75 2.21, Si61 2.22, Si78 2.34", "Si73": "C82 2.14, Ni71 2.30, Ni49 2.38, Ni53 2.46, Ni65 2.57, Si61 2.43, Ru81 2.66", "Ru81": "C100 1.86, C87 2.16, C98 2.17, C83 2.19, C85 2.20, C102 2.20, C82 2.33, Si73 2.66", "C98": "O99 1.17, Ni65 1.85, Ru81 2.17"}, "bader_charges_e": {"Ni69": -0.58, "Si73": 0.58, "Ru81": 0.69, "C98": 0.84, "sum over the atoms from the gas": -0.6}, "work_function_eV": 3.78, "dipole_e_Å": 0.73, "other_bonds_since_the_reactants": "Ni65–C98, Ni71–C102 and Si73–C82 formed"}, {"state": "the saddle", "is": "a saddle", "energy_eV": -1.67, "lengths_Å": {"Ru81–C98": 2.76, "Ru81–Si73": 2.53, "C98–Ni69": 2.12}, "imaginary_wavenumber_per_cm": 118, "bonded_neighbours_Å": {"Ni69": "C98 2.12, Si75 2.23, Si59 2.24, Si61 2.29, Si78 2.40", "Si73": "Ni71 2.30, Ni49 2.31, Ni53 2.40, Ni65 2.46, Ru81 2.53, Si61 2.54", "Ru81": "C100 1.88, C102 2.03, C87 2.16, C85 2.21, C83 2.25, C82 2.26, Si73 2.53", "C98": "O99 1.17, Ni65 1.84, Ni69 2.12"}, "bader_charges_e": {"Ni69": -0.34, "Si73": 0.42, "Ru81": 0.58, "C98": 0.77, "sum over the atoms from the gas": -0.51}, "work_function_eV": 3.86, "dipole_e_Å": 0.69, "other_bonds_since_the_reactants": "Ni65–C98 and Ni71–C102 formed"}, {"state": "the path's end", "is": "a minimum", "energy_eV": -2.39, "lengths_Å": {"Ru81–C98": 3.92, "Ru81–Si73": 2.43, "C98–Ni69": 1.78}, "bonded_neighbours_Å": {"Ni69": "C98 1.78, Si75 2.27, Si59 2.30, Si78 2.35, Si61 2.42", "Si73": "Ni71 2.33, Ni49 2.35, Ni53 2.37, Ni65 2.41, Ru81 2.43, Si61 2.53", "Ru81": "C100 1.90, C102 2.00, C87 2.19, C85 2.23, C83 2.25, C82 2.25, Si73 2.43", "C98": "O99 1.14, Ni69 1.78"}, "bader_charges_e": {"Ni69": -0.2, "Si73": 0.39, "Ru81": 0.49, "C98": 0.97, "sum over the atoms from the gas": -0.48}, "work_function_eV": 4.07, "dipole_e_Å": 0.55, "other_bonds_since_the_reactants": "Ni71–C102 formed"}], "vibrations_at_its_top": {"method": "r²SCAN+rVV10, harmonic, with imaginary wavenumbers written as negative", "moving_atoms": "C9H10NiO3RuSi", "zero_point_energy_less_the_reactants_eV": -0.03, "wavenumbers_per_cm": [3194, 3148, 3145, 3136, 3112, 3095, 3060, 3058, 3023, 3005, 2036, 1867, 1861, 1513, 1503, 1495, 1470, 1466, 1456, 1430, 1403, 1396, 1352, 1267, 1204, 1048, 1034, 1023, 1009, 1001, 986, 951, 918, 846, 767, 724, 605, 554, 530, 515, 502, 478, 453, 442, 438, 427, 409, 393, 362, 361, 348, 331, 328, 285, 253, 236, 226, 215, 206, 201, 193, 182, 165, 151, 139, 122, 103, 96, 83, 76, 61, 56, 50, 25, -120]}, "positions_Å": {"the saddle": "Ni49 0.00 1.65 11.23; Ni53 2.52 1.09 11.24; Si59 5.96 5.20 10.90; Si61 3.41 3.30 11.19; Ni65 2.53 4.88 12.85; Ni69 4.91 4.25 12.63; Ni71 -0.14 4.30 12.91; Si73 1.47 2.67 12.70; Si75 6.62 2.81 12.51; Si78 4.29 6.56 12.47; Ru81 1.22 3.67 15.01; C82 1.69 1.46 14.95; C83 2.55 2.10 15.92; C84 4.03 1.90 15.82; C85 1.94 2.88 16.94; C86 2.73 3.64 17.96; C87 0.51 2.93 16.90; H88 2.22 0.83 14.24; H89 0.74 1.03 15.25; H90 4.36 1.90 14.78; H91 4.60 2.65 16.36; H92 4.26 0.91 16.23; H93 3.62 4.10 17.55; H94 3.02 2.96 18.77; H95 2.11 4.43 18.41; H96 0.02 3.64 17.56; H97 -0.07 2.03 16.71; C98 3.67 4.73 14.29; O99 4.25 4.91 15.28; C100 1.13 5.46 15.60; O101 1.08 6.51 16.04; C102 -0.77 3.64 14.59; O103 -1.76 3.31 15.12", "the path's end": "Ni49 0.04 1.65 11.21; Ni53 2.55 1.12 11.26; Si59 5.90 5.18 10.95; Si61 3.56 3.37 11.28; Ni65 2.46 4.97 12.60; Ni69 5.03 4.37 12.92; Ni71 -0.11 4.38 12.89; Si73 1.54 2.75 12.66; Si75 6.65 2.87 12.38; Si78 4.21 6.54 12.51; Ru81 1.34 3.62 14.92; C82 1.43 1.38 15.10; C83 2.45 1.96 15.93; C84 3.88 1.55 15.76; C85 2.04 2.91 16.91; C86 2.98 3.61 17.84; C87 0.64 3.18 16.95; H88 1.78 0.68 14.35; H89 0.47 1.11 15.52; H90 4.17 1.57 14.70; H91 4.58 2.18 16.30; H92 4.01 0.52 16.10; H93 3.95 3.82 17.41; H94 3.13 2.98 18.73; H95 2.54 4.55 18.18; H96 0.32 4.03 17.55; H97 -0.09 2.39 16.86; C98 5.16 4.46 14.69; O99 5.35 4.68 15.80; C100 1.86 5.39 15.34; O101 2.18 6.39 15.81; C102 -0.62 4.00 14.72; O103 -1.61 4.00 15.33"}}, {"sort": "scission of one of its C–H bonds", "equation": "Ru(dmbd)(CO)₃ → C₉H₉O₃Ru* + H*, by C–H scission", "reacting_bonds": {"where_the_path's_search_began": "at a C bonded to one C, two H and one Ru, over one Si atom", "bonds_to_break": ["C87–H97"], "pairs_that_the_search_drew_together": ["H97–Si75", "C87–Si75"]}, "outcome": "Two saddles were found on the path. DFT relaxed another start to a lower form of the product than the path's end, and that gives the reaction energy. No way to it was joined.", "doubts": ["Some of these results are doubtful; see the notes after them."], "values": [{"quantity": "barrier, from the bound molecule to the highest saddle", "eV": {"r²SCAN+rVV10": 1.36, "optB88-vdW": 1.35, "rev-vdW-DF2": 1.31, "RPBE": 0.86}, "agreement": "The slab's 3 methods with dispersion span 0.05 eV, or 4% of r²SCAN+rVV10's value."}, {"quantity": "energy of the highest saddle, from the reactants apart", "eV": {"r²SCAN+rVV10": -0.81, "optB88-vdW": -0.49, "rev-vdW-DF2": -0.46, "RPBE": 1.67}, "agreement": "The slab's 3 methods with dispersion agree on the sign, and span 0.35 eV, or 43% of r²SCAN+rVV10's value. RPBE, without dispersion, has the opposite sign to r²SCAN+rVV10."}, {"quantity": "reaction energy with all the products on the surface, from the reactants apart", "eV": {"r²SCAN+rVV10": -2.3, "optB88-vdW": -2.01, "rev-vdW-DF2": -1.87, "RPBE": 0.13}, "agreement": "The slab's 3 methods with dispersion agree on the sign, and span 0.43 eV, or 19% of r²SCAN+rVV10's value. RPBE, without dispersion, has the opposite sign to r²SCAN+rVV10."}], "states": [{"state": "saddle 2", "is": "a saddle", "energy_eV": -0.81, "lengths_Å": {"C87–H97": 1.51, "H97–Si75": 2.76, "C87–Si75": 1.91}, "imaginary_wavenumber_per_cm": 683, "bonded_neighbours_Å": {"Si75": "C87 1.91, Ni69 2.28, Ni55 2.35, Ni67 2.37, Ni51 2.38, Si63 2.61, Ru81 2.79", "C87": "H96 1.10, C85 1.47, Si75 1.91, Ni67 2.26", "H97": "Ni67 1.66, Ni71 1.78"}, "bader_charges_e": {"Si75": 0.89, "C87": -0.8, "H97": -0.1, "sum over the atoms from the gas": -2.06}, "work_function_eV": 3.96, "dipole_e_Å": 0.63, "other_bonds_since_the_reactants": "Ni67–C87, Ni67–H97, Ni69–C82, Ni69–H89, Ni71–H97, Si73–O101, Si75–Ru81 and Si77–C100 formed, and Ru81–C87 parted"}, {"state": "the products together on the surface", "bonded_neighbours_Å": {"Si75": "C87 1.86, Ni69 2.26, Ni67 2.38, Ni51 2.44, Ni55 2.46, Si63 2.55, Ru81 2.96", "C87": "H96 1.09, C85 1.41, Si75 1.86, Ru81 2.29", "H97": "Si79 1.50"}, "bader_charges_e": {"Si75": 1.0, "C87": -0.88, "H97": -0.68}, "work_function_eV": 4.03, "dipole_e_Å": 0.58}], "notes_on_the_results": {"doubts": ["Another proposed path, which might be lower, came to nothing in DFT. It reacted in another way first."]}}], "other_sorts_that_were_searched": [{"sort": "scission of its Ru–dmbd bond", "equation": "Ru(dmbd)(CO)₃ → Ru(CO)₃* + dmbd*", "outcome": "In DFT its product fell back, with no barrier."}], "rates": {"about": "Rates are by transition-state theory, from each named method's energies on r²SCAN+rVV10's structures, with a value for each temperature. The spread is the range of the methods' logarithms. rev-vdW-DF2 and optB88-vdW are close kin, so their agreement shows little. Gases are ideal, with their translation, rigid rotation, symmetry number and spin. Calculated vibrations are r²SCAN+rVV10's harmonic ones, of the whole molecule and of the surface's light atoms that it engages. A small imaginary one counts as real, and any under 50 cm⁻¹ is raised to that. Every site is taken to cover 0.2 nm², to match the calculated one, to ignore its neighbours and to trap each molecule that strikes it while it's empty. Desorption follows from that by detailed balance. “At once” marks a constant over kT/h, about 10¹³ s⁻¹, where this theory fails and no spread is given. A reaction's rate is how fast an unreacted site is converted for good, if that were its only reaction. A product can fall back until its by-product leaves, or until a further step uses it up, which is assumed to take a second. Only the time that a site spends unreacted is counted, so a rate can exceed that step's. An H atom that splits off an arriving molecule on a metal is assumed not to return. The rate includes the wait for a molecule, so it can't exceed the collisions, and methods that all reach that limit may still differ on the barrier. Tunnelling, other conformers and a weakly bound molecule's free gliding are left out, so the spread isn't the whole error. These are single steps on an ideal face, and not rates of growth.", "celsius": [150, 250, 350, 450], "gas_pressure_Pa": 10, "log10_collisions_with_a_site_per_second": [4.2, 4.1, 4.1, 4.1], "the_whole_molecule": {"vibrations": "calculated", "entropy_of_adsorption_J_per_mol_K_at_250_C_and_1_bar": -263, "desorption": {"log10_prefactor_per_second_at_250_C": 21.7, "arrhenius_activation_energy_eV_at_250_C": {"r²SCAN+rVV10": 2.13, "rev-vdW-DF2": 1.73, "optB88-vdW": 1.8}, "log10_rate_constant_per_second": {"r²SCAN+rVV10": [-3.7, 1.2, 4.5, 6.8], "rev-vdW-DF2": [1.0, 5.0, 7.7, 9.6], "optB88-vdW": [0.3, 4.4, 7.1, 9.1], "spread": [4.7, 3.8, 3.2, 2.8]}}, "log10_share_of_sites_taken_if_it_did_not_react": {"r²SCAN+rVV10": [0.0, 0.0, -0.5, -2.7], "rev-vdW-DF2": [0.0, -0.9, -3.6, -5.5], "optB88-vdW": [0.0, -0.4, -3.0, -5.0], "spread": [0.0, 0.9, 3.1, 2.8]}}, "reactions": [{"equation": "Ru(dmbd)(CO)₃ → Ru(dmbd)(CO)₂* + CO*", "note": "By r²SCAN+rVV10 at 450 °C its product mostly falls back, so its rate rests on the assumed further step, and would be higher if that is quicker, as when its parts move apart on the metal or one of them desorbs.", "vibrations": "calculated", "over_its_transition_state_from_the_bound_molecule": {"log10_prefactor_per_second_at_250_C": 15.4, "arrhenius_activation_energy_eV_at_250_C": {"r²SCAN+rVV10": 0.53, "rev-vdW-DF2": 0.43, "optB88-vdW": 0.47}, "log10_rate_constant_per_second": {"r²SCAN+rVV10": [9.1, 10.3, 11.1, 11.7], "rev-vdW-DF2": [10.2, 11.2, 11.9, 12.4], "optB88-vdW": [9.8, 10.8, 11.6, 12.1], "spread": [1.1, 0.9, 0.8, 0.7]}}, "log10_reverse_rate_constant_per_second": {"r²SCAN+rVV10": [3.9, 5.6, 6.7, 7.5], "rev-vdW-DF2": [5.2, 6.6, 7.5, 8.2], "optB88-vdW": [5.1, 6.5, 7.5, 8.2], "spread": [1.3, 1.0, 0.8, 0.7]}}, {"equation": "Ru(dmbd)(CO)₃ → C₉H₉O₃Ru* + H*, by C–H scission", "note": "By r²SCAN+rVV10 at 350 °C its H could return within a second, so its rate holds only if that H is carried off.", "vibrations": "calculated", "over_its_transition_state_from_the_bound_molecule": {"log10_prefactor_per_second_at_250_C": 14.5, "arrhenius_activation_energy_eV_at_250_C": {"r²SCAN+rVV10": 1.21, "rev-vdW-DF2": 1.16, "optB88-vdW": 1.2}, "log10_rate_constant_per_second": {"r²SCAN+rVV10": [0.0, 2.8, 4.7, 6.0], "rev-vdW-DF2": [0.7, 3.3, 5.1, 6.4], "optB88-vdW": [0.2, 2.9, 4.8, 6.1], "spread": [0.7, 0.5, 0.4, 0.4]}}, "log10_reverse_rate_constant_per_second": {"r²SCAN+rVV10": [-4.0, -0.7, 1.5, 3.1], "rev-vdW-DF2": [-2.9, 0.2, 2.2, 3.7], "optB88-vdW": [-4.2, -0.9, 1.3, 2.9], "spread": [1.3, 1.1, 0.9, 0.8]}, "log10_chance_that_a_colliding_molecule_reacts_before_it_leaves": {"r²SCAN+rVV10": [0.0, 0.0, -0.2, -0.8], "rev-vdW-DF2": [-0.5, -1.7, -2.6, -3.1], "optB88-vdW": [-0.3, -1.5, -2.4, -3.0], "spread": [0.5, 1.7, 2.4, 2.3]}}]}, "notes_on_the_results": {"doubts": ["This five-layer slab takes a (1×2) distortion of up to 0.5 Å, which is calculated and not a measured one, and an adsorbate can change it.", "The face has rearranged under the bound molecule, in that 4 of its Ni–Si and 2 of its Si–Si bonds parted. The binding includes that, and no barrier to it was searched for.", "The lowest pose, at -2.53 eV in r²SCAN+rVV10, has one of the molecule's own bonds open. It isn't taken as the bound molecule, as a reaction's path opens such a bond on its way. That can be easy, and a molecule that settles in that pose is held more firmly, and may face higher barriers, than is given."]}, "run_times": ["placing of the adsorbate's starts, by geometry alone: 4 s on 4 vCPUs (AMD EPYC).", "relaxations with a learned potential, and not DFT, 2 runs (103 atoms): 2 to 49 s each on one shared H100.", "anneals by molecular dynamics, and relaxations with a learned potential, and not DFT, 4 runs (103 atoms): 19 to 58 s each on one shared H100.", "search for poses with the learned potential PET-MAD-S 1.6.0 and D3 (103 atoms): 1,060 s on 16 vCPUs (Intel Xeon).", "r²SCAN+rVV10 relaxation, with the learned potential PET-MAD choosing the steps, 11 runs (80 to 103 atoms): 109 to 1,865 s each on 16 vCPUs (AMD EPYC, Intel Xeon).", "r²SCAN+rVV10 single point, with a search for lower electronic states, 28 runs (80 to 103 atoms): 544 to 3,059 s each on 16 vCPUs (AMD EPYC, Intel Xeon).", "r²SCAN+rVV10 relaxation of a molecule in the DFT code, with the learned potential PET-MAD choosing the steps (23 atoms): 43 s on 16 vCPUs (AMD EPYC).", "r²SCAN+rVV10 single point of a molecule in the DFT code, with a search for lower electronic states (23 atoms): 45 s on 16 vCPUs (AMD EPYC).", "search for the step's paths with the learned potential PET-MAD and D3(BJ), 3 runs (103 atoms): 2,734 to 5,403 s each on 16 vCPUs (Intel Xeon).", "r²SCAN+rVV10 search for saddles and their ends in the DFT code, with the learned potential PET-MAD choosing the steps, 4 runs (103 atoms): 1,885 to 30,177 s each on 32 vCPUs (AMD EPYC, Intel Xeon).", "rev-vdW-DF2 single point, with a search for lower electronic states, 5 runs (80 to 103 atoms): 240 to 1,021 s each on 16 vCPUs (AMD EPYC, Intel Xeon).", "optB88-vdW single point, with a search for lower electronic states, 5 runs (80 to 103 atoms): 339 to 1,219 s each on 16 vCPUs (AMD EPYC, Intel Xeon).", "RPBE single point, with a search for lower electronic states, 5 runs (80 to 103 atoms): 244 to 554 s each on 16 vCPUs (AMD EPYC, Intel Xeon).", "rev-vdW-DF2 single point of a molecule in the DFT code, with a search for lower electronic states (23 atoms): 19 s on 16 vCPUs (AMD EPYC).", "optB88-vdW single point of a molecule in the DFT code, with a search for lower electronic states (23 atoms): 19 s on 16 vCPUs (AMD EPYC).", "RPBE single point of a molecule in the DFT code, with a search for lower electronic states (23 atoms): 17 s on 16 vCPUs (AMD EPYC).", "rev-vdW-DF2 single points on 6 structures in the DFT code, with a search for lower electronic states (103 atoms): 1,865 s on 16 vCPUs (AMD EPYC).", "optB88-vdW single points on 6 structures in the DFT code, with a search for lower electronic states (103 atoms): 7,855 s on 16 vCPUs (Intel Xeon).", "RPBE single points on 6 structures in the DFT code, with a search for lower electronic states (103 atoms): 6,414 s on 16 vCPUs (Intel Xeon).", "r²SCAN+rVV10 search for saddles and their ends in the DFT code, with the learned potential PET-MAD choosing the steps, 4 runs (103 atoms): 1,127 to 14,878 s each on 16 vCPUs (AMD EPYC, Intel Xeon).", "rev-vdW-DF2 single points on 5 structures in the DFT code, with a search for lower electronic states (103 atoms): 2,825 s on 16 vCPUs (Intel Xeon).", "optB88-vdW single points on 5 structures in the DFT code, with a search for lower electronic states (103 atoms): 4,723 s on 16 vCPUs (Intel Xeon).", "RPBE single points on 5 structures in the DFT code, with a search for lower electronic states (103 atoms): 4,733 s on 16 vCPUs (Intel Xeon).", "rev-vdW-DF2 single points on 3 structures in the DFT code, with a search for lower electronic states (103 atoms): 3,494 s on 16 vCPUs (Intel Xeon).", "optB88-vdW single points on 3 structures in the DFT code, with a search for lower electronic states (103 atoms): 3,462 s on 16 vCPUs (Intel Xeon).", "RPBE single points on 3 structures in the DFT code, with a search for lower electronic states (103 atoms): 4,178 s on 16 vCPUs (Intel Xeon).", "r²SCAN+rVV10 force constants by finite differences in the DFT code, 18 runs (23 to 103 atoms): 436 to 9,795 s each on 16 vCPUs (AMD EPYC, Intel Xeon)."]}